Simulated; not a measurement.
{"formula": "Li4TaNb3O12", "space_group": "R3", "property": "shifts of the vibrations at Γ with pressure", "method": {"name": "harmonic modes at Γ, from force constants by perturbation theory in r²SCAN, in cells with 2% less and more volume, with the shape and atoms relaxed", "program": "The DFT code, with our own scripts for the modes and their slopes", "known_error": "In our tests on 14 insulators without moments, half of 62 measured slopes, all under 10 cm⁻¹ per GPa, were met within 0.4, and nine in ten within 1.1."}, "notes": ["A Grüneisen parameter is −d ln ν/d ln V, and a slope is that times the frequency over the bulk modulus, both at zero pressure and 0 K.", "In our tests, two codes' Grüneisen parameters differed by up to 0.15 for lines above 170 cm⁻¹, and mostly by up to 0.4 for those from 90 to 150, and none under 90 was compared. For a line near 90 cm⁻¹ that pressure softens fast, they were −5.9 and −4.4.", "Polar modes are taken at their transverse frequencies.", "The values leave out spin–orbit coupling.", "The remaining notes are on the crystal's structure and ground state.", "In a wide-gap oxide of Ti, V, Nb, Ta, Mo or W, the gap in r²SCAN is typically 0 to 15% below the measured edge of absorption, by our tests."], "values": {"highest_mode_slope_cm-1_per_GPa": 3.0, "highest_mode_gruneisen_parameter": 0.41, "least_gruneisen_parameter_of_modes_from_50_cm-1": 0.18, "modes": [{"frequency_cm-1": 126, "symmetry": "E", "allowed_in": "Raman and infrared", "gruneisen_parameter": 1.2, "slope_cm-1_per_GPa": 1.3, "kinetic_energy_and_motion": "Ta 42%, O 27%, Nb 26%"}, {"frequency_cm-1": 142, "symmetry": "E", "allowed_in": "Raman and infrared", "gruneisen_parameter": 1.2, "slope_cm-1_per_GPa": 1.5, "kinetic_energy_and_motion": "Nb 58%, O 37%"}, {"frequency_cm-1": 153, "symmetry": "E", "allowed_in": "Raman and infrared", "gruneisen_parameter": 1.3, "slope_cm-1_per_GPa": 1.7, "kinetic_energy_and_motion": "O 65%, Nb 28%"}, {"frequency_cm-1": 171, "symmetry": "A", "allowed_in": "Raman and infrared", "gruneisen_parameter": 0.66, "slope_cm-1_per_GPa": 0.9, "kinetic_energy_and_motion": "Ta 51%, Nb 26%"}, {"frequency_cm-1": 194, "symmetry": "A", "allowed_in": "Raman and infrared", "gruneisen_parameter": 1.07, "slope_cm-1_per_GPa": 1.7, "kinetic_energy_and_motion": "Nb 66%, Li 18%, O 16%"}, {"frequency_cm-1": 213, "symmetry": "A", "allowed_in": "Raman and infrared", "gruneisen_parameter": 1.29, "slope_cm-1_per_GPa": 2.3, "kinetic_energy_and_motion": "Li 45%, Nb 41%"}, {"frequency_cm-1": 223, "symmetry": "E", "allowed_in": "Raman and infrared", "gruneisen_parameter": 0.43, "slope_cm-1_per_GPa": 0.8, "kinetic_energy_and_motion": "O 53%, Nb 29%"}, {"frequency_cm-1": 242, "symmetry": "E", "allowed_in": "Raman and infrared", "gruneisen_parameter": 1.19, "slope_cm-1_per_GPa": 2.4, "kinetic_energy_and_motion": "O 74%"}, {"frequency_cm-1": 243, "symmetry": "A", "allowed_in": "Raman and infrared", "gruneisen_parameter": 0.21, "slope_cm-1_per_GPa": 0.4, "kinetic_energy_and_motion": "O 69%, Nb 19%"}, {"frequency_cm-1": 246, "symmetry": "E", "allowed_in": "Raman and infrared", "gruneisen_parameter": 1.36, "slope_cm-1_per_GPa": 2.8, "kinetic_energy_and_motion": "O 72%, Nb 18%"}, {"frequency_cm-1": 264, "symmetry": "E", "allowed_in": "Raman and infrared", "gruneisen_parameter": 1.37, "slope_cm-1_per_GPa": 3.0, "kinetic_energy_and_motion": "O 89%"}, {"frequency_cm-1": 267, "symmetry": "A", "allowed_in": "Raman and infrared", "gruneisen_parameter": 2.73, "slope_cm-1_per_GPa": 6.1, "kinetic_energy_and_motion": "Li 74%, O 22%"}, {"frequency_cm-1": 274, "symmetry": "A", "allowed_in": "Raman and infrared", "gruneisen_parameter": 2.5, "slope_cm-1_per_GPa": 5.7, "kinetic_energy_and_motion": "Li 63%, O 29%"}, {"frequency_cm-1": 279, "symmetry": "A", "allowed_in": "Raman and infrared", "gruneisen_parameter": 2.3, "slope_cm-1_per_GPa": 5.3, "kinetic_energy_and_motion": "Li 63%, O 28%"}, {"frequency_cm-1": 305, "symmetry": "A", "allowed_in": "Raman and infrared", "gruneisen_parameter": 1.94, "slope_cm-1_per_GPa": 4.9, "kinetic_energy_and_motion": "O 52%, Li 34%"}, {"frequency_cm-1": 319, "symmetry": "E", "allowed_in": "Raman and infrared", "gruneisen_parameter": 1.68, "slope_cm-1_per_GPa": 4.5, "kinetic_energy_and_motion": "O 50%, Nb 24%, Li 22%"}, {"frequency_cm-1": 346, "symmetry": "A", "allowed_in": "Raman and infrared", "gruneisen_parameter": 1.73, "slope_cm-1_per_GPa": 5.0, "kinetic_energy_and_motion": "O 85%"}, {"frequency_cm-1": 348, "symmetry": "A", "allowed_in": "Raman and infrared", "gruneisen_parameter": 1.8, "slope_cm-1_per_GPa": 5.2, "kinetic_energy_and_motion": "O 87%"}, {"frequency_cm-1": 351, "symmetry": "A", "allowed_in": "Raman and infrared", "gruneisen_parameter": 1.77, "slope_cm-1_per_GPa": 5.2, "kinetic_energy_and_motion": "O 89%"}, {"frequency_cm-1": 352, "symmetry": "E", "allowed_in": "Raman and infrared", "gruneisen_parameter": 3.49, "slope_cm-1_per_GPa": 10.2, "kinetic_energy_and_motion": "Li 73%, O 21%"}, {"frequency_cm-1": 363, "symmetry": "E", "allowed_in": "Raman and infrared", "gruneisen_parameter": 3.26, "slope_cm-1_per_GPa": 9.8, "kinetic_energy_and_motion": "Li 70%, O 23%"}, {"frequency_cm-1": 366, "symmetry": "E", "allowed_in": "Raman and infrared", "gruneisen_parameter": 2.99, "slope_cm-1_per_GPa": 9.1, "kinetic_energy_and_motion": "Li 67%, O 23%"}, {"frequency_cm-1": 375, "symmetry": "E", "allowed_in": "Raman and infrared", "gruneisen_parameter": 3.44, "slope_cm-1_per_GPa": 10.7, "kinetic_energy_and_motion": "Li 80%"}, {"frequency_cm-1": 395, "symmetry": "E", "allowed_in": "Raman and infrared", "gruneisen_parameter": 1.36, "slope_cm-1_per_GPa": 4.5, "kinetic_energy_and_motion": "O 82%, Li 16%"}, {"frequency_cm-1": 398, "symmetry": "E", "allowed_in": "Raman and infrared", "gruneisen_parameter": 1.37, "slope_cm-1_per_GPa": 4.5, "kinetic_energy_and_motion": "O 81%, Li 17%"}, {"frequency_cm-1": 400, "symmetry": "A", "allowed_in": "Raman and infrared", "gruneisen_parameter": 1.52, "slope_cm-1_per_GPa": 5.1, "kinetic_energy_and_motion": "O 66%, Nb 24%"}, {"frequency_cm-1": 438, "symmetry": "E", "allowed_in": "Raman and infrared", "gruneisen_parameter": 0.78, "slope_cm-1_per_GPa": 2.8, "kinetic_energy_and_motion": "O 98%"}, {"frequency_cm-1": 453, "symmetry": "A", "allowed_in": "Raman and infrared", "gruneisen_parameter": 0.73, "slope_cm-1_per_GPa": 2.7, "kinetic_energy_and_motion": "O 78%"}, {"frequency_cm-1": 461, "symmetry": "A", "allowed_in": "Raman and infrared", "gruneisen_parameter": 0.76, "slope_cm-1_per_GPa": 2.9, "kinetic_energy_and_motion": "O 71%, Nb 16%"}, {"frequency_cm-1": 468, "symmetry": "A", "allowed_in": "Raman and infrared", "gruneisen_parameter": 0.72, "slope_cm-1_per_GPa": 2.8, "kinetic_energy_and_motion": "O 72%, Nb 18%"}, {"frequency_cm-1": 577, "symmetry": "E", "allowed_in": "Raman and infrared", "gruneisen_parameter": 0.77, "slope_cm-1_per_GPa": 3.7, "kinetic_energy_and_motion": "O 95%; stretches Nb–O"}, {"frequency_cm-1": 619, "symmetry": "A", "allowed_in": "Raman and infrared", "gruneisen_parameter": 0.18, "slope_cm-1_per_GPa": 0.9, "kinetic_energy_and_motion": "O 97%; stretches Nb–O"}, {"frequency_cm-1": 620, "symmetry": "E", "allowed_in": "Raman and infrared", "gruneisen_parameter": 0.64, "slope_cm-1_per_GPa": 3.3, "kinetic_energy_and_motion": "O 89%; stretches Nb–O"}, {"frequency_cm-1": 626, "symmetry": "E", "allowed_in": "Raman and infrared", "gruneisen_parameter": 0.63, "slope_cm-1_per_GPa": 3.2, "kinetic_energy_and_motion": "O 90%; stretches Nb–O"}, {"frequency_cm-1": 667, "symmetry": "E", "allowed_in": "Raman and infrared", "gruneisen_parameter": 0.58, "slope_cm-1_per_GPa": 3.2, "kinetic_energy_and_motion": "O 88%; stretches Nb–O"}, {"frequency_cm-1": 869, "symmetry": "A", "allowed_in": "Raman and infrared", "gruneisen_parameter": 0.44, "slope_cm-1_per_GPa": 3.1, "kinetic_energy_and_motion": "O 93%; stretches Nb–O"}, {"frequency_cm-1": 875, "symmetry": "A", "allowed_in": "Raman and infrared", "gruneisen_parameter": 0.44, "slope_cm-1_per_GPa": 3.2, "kinetic_energy_and_motion": "O 93%; stretches Nb–O"}, {"frequency_cm-1": 898, "symmetry": "A", "allowed_in": "Raman and infrared", "gruneisen_parameter": 0.41, "slope_cm-1_per_GPa": 3.0, "kinetic_energy_and_motion": "O 98%; stretches Nb–O and Ta–O"}], "bulk_modulus_GPa": 120, "percent_change_of_axes_for_1_percent_of_volume": {"a": 0.37, "c": 0.26}}, "structure": {"cell": {"a": 5.137, "c": 27.725}, "sites": [["Li", "3a", 0, 0, 0], ["Li", "3a", 0, 0, 0.248], ["Li", "3a", 0, 0, 0.4984], ["Li", "3a", 0, 0, 0.7486], ["Ta", "3a", 0, 0, 0.3573], ["Nb", "3a", 0, 0, 0.1076], ["Nb", "3a", 0, 0, 0.6077], ["Nb", "3a", 0, 0, 0.8577], ["O", "9b", 0.0099, 0.3783, 0.4732], ["O", "9b", 0.0105, 0.6318, 0.723], ["O", "9b", 0.0101, 0.6316, 0.2232], ["O", "9b", 0.0108, 0.3799, 0.9732]], "relaxed_in": "r²SCAN", "starting_structure": "an ordered model of a disordered alloy, made by putting other elements into a structure from the Materials Project or the Crystallography Open Database and relaxing it with the learned potential PET-OMat"}, "ground_state": {"method": "r²SCAN", "program": "dft", "energy_above_hull_meV_per_atom": 1, "magnetic_order": "none"}, "notes_on_the_results": {"notes": ["A separate calculation of its harmonic spectrum, by frozen waves, found no imaginary mode at its own wavevectors."]}, "run_times": {"this_property": ["r²SCAN relaxation in a fixed cell, 5 runs (20 atoms, 242 k-points): from 13 s (2 steps) to 35 s (8 steps) on 16 vCPUs (AMD EPYC), summing to 2.0 min.", "r²SCAN DFPT Γ-point phonons with their ground state, 3 runs (20 atoms, 49 k-points): 28 to 38 s each on 16 vCPUs (AMD EPYC), summing to 1.7 min.", "Together these used 59 vCPU-minutes."]}}